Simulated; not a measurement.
{"formula": "C2H2AgN3", "space_group": "P-1", "property": "electric field gradients and quadrupole couplings", "method": {"name": "r²SCAN+rVV10", "program": "dft", "known_error": "In our tests on 74 crystals, 83 quadrupole couplings of various elements lay typically 10% from the measured ones, and within 25% four times in five, though small ones can be far off."}, "notes": ["The gradients are for atoms at rest. Vzz is the tensor's principal value of largest size. A coupling is the size of eQVzz/h, for the isotope's tabulated quadrupole moment Q (Stone, IAEA, INDC(NDS)-0833, 2021). A site's number counts its element's sites in the structure's order.", "Our tests had no ²H, and no ¹⁴N in a molecule. Where water or a CH₃, NH₃ or NH₄ group turns, a measured coupling is an average, and can be far smaller.", "The remaining notes are on the crystal's structure and ground state.", "The gap in r²SCAN+rVV10 is typically 20 to 30% too narrow, by our tests."], "caution": "Some of these results are doubtful; see the notes after them.", "values": {"sites": {"Ag1": {"Vzz_1e21_V_per_m2": 21.9, "asymmetry": 0.23}, "Ag2": {"Vzz_1e21_V_per_m2": 22.1, "asymmetry": 0.08}, "Ag3": {"Vzz_1e21_V_per_m2": 23.5, "asymmetry": 0.04}, "Ag4": {"Vzz_1e21_V_per_m2": 20.9, "asymmetry": 0.07}, "C1": {"Vzz_1e21_V_per_m2": -1.62, "asymmetry": 0.63}, "C2": {"Vzz_1e21_V_per_m2": -1.56, "asymmetry": 0.68}, "C3": {"Vzz_1e21_V_per_m2": -1.65, "asymmetry": 0.66}, "C4": {"Vzz_1e21_V_per_m2": -1.57, "asymmetry": 0.65}, "C5": {"Vzz_1e21_V_per_m2": -1.57, "asymmetry": 0.68}, "C6": {"Vzz_1e21_V_per_m2": -1.65, "asymmetry": 0.7}, "C7": {"Vzz_1e21_V_per_m2": -1.76, "asymmetry": 0.72}, "C8": {"Vzz_1e21_V_per_m2": -1.58, "asymmetry": 0.61}, "N1": {"Vzz_1e21_V_per_m2": 6.54, "asymmetry": 0.93, "Vzz_axis": "at 54° to its shortest bond (to C)", "isotope": "14N", "quadrupole_coupling_size_MHz": 3.23, "highest_NQR_line_MHz": 3.18}, "N2": {"Vzz_1e21_V_per_m2": 6.18, "asymmetry": 0.93, "Vzz_axis": "at 54° to its shortest bond (to C)", "isotope": "14N", "quadrupole_coupling_size_MHz": 3.05, "highest_NQR_line_MHz": 3.0}, "N3": {"Vzz_1e21_V_per_m2": -6.63, "asymmetry": 0.95, "Vzz_axis": "at 36° to its shortest bond (to C)", "isotope": "14N", "quadrupole_coupling_size_MHz": 3.28, "highest_NQR_line_MHz": 3.24}, "N4": {"Vzz_1e21_V_per_m2": -4.97, "asymmetry": 0.41, "Vzz_axis": "at 51° to its shortest bond (to C)", "isotope": "14N", "quadrupole_coupling_size_MHz": 2.46, "highest_NQR_line_MHz": 2.09}, "N5": {"Vzz_1e21_V_per_m2": 6.37, "asymmetry": 0.94, "Vzz_axis": "at 55° to its shortest bond (to C)", "isotope": "14N", "quadrupole_coupling_size_MHz": 3.15, "highest_NQR_line_MHz": 3.1}, "N6": {"Vzz_1e21_V_per_m2": -4.8, "asymmetry": 0.46, "Vzz_axis": "at 50° to its shortest bond (to C)", "isotope": "14N", "quadrupole_coupling_size_MHz": 2.37, "highest_NQR_line_MHz": 2.05}, "N7": {"Vzz_1e21_V_per_m2": -4.74, "asymmetry": 0.45, "Vzz_axis": "at 51° to its shortest bond (to C)", "isotope": "14N", "quadrupole_coupling_size_MHz": 2.34, "highest_NQR_line_MHz": 2.02}, "N8": {"Vzz_1e21_V_per_m2": -4.57, "asymmetry": 0.51, "Vzz_axis": "at 51° to its shortest bond (to C)", "isotope": "14N", "quadrupole_coupling_size_MHz": 2.26, "highest_NQR_line_MHz": 1.98}, "N9": {"Vzz_1e21_V_per_m2": 6.39, "asymmetry": 0.98, "isotope": "14N", "quadrupole_coupling_size_MHz": 3.16, "highest_NQR_line_MHz": 3.15}, "N10": {"Vzz_1e21_V_per_m2": 6.59, "asymmetry": 0.95, "Vzz_axis": "at 54° to its shortest bond (to C)", "isotope": "14N", "quadrupole_coupling_size_MHz": 3.26, "highest_NQR_line_MHz": 3.22}, "N11": {"Vzz_1e21_V_per_m2": 6.38, "asymmetry": 0.94, "Vzz_axis": "at 55° to its shortest bond (to C)", "isotope": "14N", "quadrupole_coupling_size_MHz": 3.15, "highest_NQR_line_MHz": 3.1}, "N12": {"Vzz_1e21_V_per_m2": 6.23, "asymmetry": 0.93, "Vzz_axis": "at 54° to its shortest bond (to C)", "isotope": "14N", "quadrupole_coupling_size_MHz": 3.08, "highest_NQR_line_MHz": 3.03}, "H1": {"Vzz_1e21_V_per_m2": 2.91, "asymmetry": 0.09, "isotope": "2H", "quadrupole_coupling_size_MHz": 0.201, "highest_NQR_line_MHz": 0.155}, "H2": {"Vzz_1e21_V_per_m2": 2.94, "asymmetry": 0.08, "isotope": "2H", "quadrupole_coupling_size_MHz": 0.203, "highest_NQR_line_MHz": 0.157}, "H3": {"Vzz_1e21_V_per_m2": 2.9, "asymmetry": 0.08, "isotope": "2H", "quadrupole_coupling_size_MHz": 0.201, "highest_NQR_line_MHz": 0.155}, "H4": {"Vzz_1e21_V_per_m2": 2.95, "asymmetry": 0.09, "isotope": "2H", "quadrupole_coupling_size_MHz": 0.204, "highest_NQR_line_MHz": 0.157}, "H5": {"Vzz_1e21_V_per_m2": 2.94, "asymmetry": 0.09, "isotope": "2H", "quadrupole_coupling_size_MHz": 0.203, "highest_NQR_line_MHz": 0.157}, "H6": {"Vzz_1e21_V_per_m2": 2.93, "asymmetry": 0.08, "isotope": "2H", "quadrupole_coupling_size_MHz": 0.203, "highest_NQR_line_MHz": 0.156}, "H7": {"Vzz_1e21_V_per_m2": 2.95, "asymmetry": 0.08, "isotope": "2H", "quadrupole_coupling_size_MHz": 0.204, "highest_NQR_line_MHz": 0.157}, "H8": {"Vzz_1e21_V_per_m2": 2.95, "asymmetry": 0.09, "isotope": "2H", "quadrupole_coupling_size_MHz": 0.204, "highest_NQR_line_MHz": 0.157}}}, "structure": {"cell": {"a": 7.708, "b": 8.64, "c": 11.425, "alpha": 80, "beta": 78.46, "gamma": 86.79}, "sites": [["Ag", "2i", 0.0853, 0.1594, 0.461], ["Ag", "2i", 0.1913, 0.6112, 0.7522], ["Ag", "2i", 0.3615, 0.925, 0.9597], ["Ag", "2i", 0.407, 0.3163, 0.2646], ["C", "2i", 0.046, 0.1317, 0.0972], ["C", "2i", 0.179, 0.6044, 0.3774], ["C", "2i", 0.1985, 0.011, 0.2189], ["C", "2i", 0.259, 0.1004, 0.7046], ["C", "2i", 0.2643, 0.457, 0.0136], ["C", "2i", 0.3029, 0.4621, 0.5069], ["C", "2i", 0.3466, 0.9319, 0.5922], ["C", "2i", 0.4153, 0.3339, 0.8831], ["N", "2i", 0.0007, 0.1944, 0.1971], ["N", "2i", 0.1003, 0.116, 0.2761], ["N", "2i", 0.1314, 0.665, 0.4783], ["N", "2i", 0.1689, 0.0152, 0.1063], ["N", "2i", 0.2126, 0.5719, 0.5627], ["N", "2i", 0.2473, 0.0644, 0.5965], ["N", "2i", 0.2875, 0.4773, 0.3902], ["N", "2i", 0.2872, 0.446, 0.8952], ["N", "2i", 0.361, 0.999, 0.763], ["N", "2i", 0.3691, 0.359, 0.0713], ["N", "2i", 0.4181, 0.8893, 0.6894], ["N", "2i", 0.4673, 0.2788, 0.9863], ["H", "2i", -0.0098, 0.1698, 0.0171], ["H", "2i", 0.1346, 0.652, 0.2943], ["H", "2i", 0.193, 0.2005, 0.7408], ["H", "2i", 0.1699, 0.5364, 0.0572], ["H", "2i", 0.2932, 0.933, 0.2588], ["H", "2i", 0.3665, 0.8668, 0.5179], ["H", "2i", 0.3813, 0.3709, 0.5504], ["H", "2i", 0.4706, 0.2936, 0.7989]], "relaxed_in": "r²SCAN+rVV10", "starting_structure": "a measured one from the Crystallography Open Database"}, "ground_state": {"method": "r²SCAN+rVV10", "program": "dft", "energy_above_hull_meV_per_atom": 272, "magnetic_order": "none"}, "notes_on_the_results": {"notes": ["By Löwdin's projections, N1's p orbital along the axis of Vzz holds 1.03 electrons, and the two across it 1.41 each on average; N10's p orbital along the axis of Vzz holds 1.02 electrons, and the two across it 1.41 each on average; N3's p orbital along the axis of Vzz holds 1.52 electrons, and the two across it 1.17 each on average. These counts move charge from anions to cations, so they compare only between sites with like neighbours, and to about 0.03 electron. In our tests such counts followed large changes of a gradient, but not always those of about 10%.", "Where the asymmetry is near 1, Vzz's sign and axis say little.", "The remaining notes are on the crystal's structure and ground state.", "Its volume ends 6% smaller than in the measured structure from which it began.", "The crystal's strongest bonds, judged by their lengths, formed layers before its relaxation, and now form a three-dimensional network."]}, "run_times": {"this_property": ["r²SCAN+rVV10 single point with electric field gradients (64 atoms, 60 k-points): 42 s on 16 vCPUs (AMD EPYC).", "r²SCAN+rVV10 single point (64 atoms, 60 k-points): 74 s on 16 vCPUs (AMD EPYC).", "Together these used 31 vCPU-minutes."]}}